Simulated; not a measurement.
{"formula": "Ag2Au8Ga", "space_group": "C2/m", "property": "Bader charges", "method": {"name": "r²SCAN, with Bader's analysis of the density", "program": "our DFT code", "known_error": "In our tests on over 100 crystals, our DFT code's and VASP's mean charges of an element differed by 0.01 e in the median, and by about 0.3 e at most, in perchlorates, where our DFT code's match a calculation with all the electrons."}, "notes": ["Sites are numbered by element in the order of the structure's list, and are given only where an element's atoms differ by 0.05 e or more.", "A Bader charge is not an oxidation state: in a salt it's usually smaller, and in an alloy it also counts how the atoms share the space.", "Our own script averages the atoms' charges, and gives any maximum of the density on a bond between two like atoms of a non-metal or metalloid to those atoms.", "Electrons between the atoms, as in an electride, count as an atom's unless the density has a maximum there.", "The values leave out spin–orbit coupling."], "values": {"mean_charges_e": {"Ag": 0.26, "Au": -0.16, "Ga": 0.74}, "charges_of_unlike_sites_e": {"Au1": -0.17, "Au2": -0.14, "Au3": -0.2, "Au4": -0.13}, "mean_basin_volumes_Å3": {"Ag": 15.5, "Au": 18.4, "Ga": 12.8}}, "structure": {"cell": {"a": 14.838, "b": 4.124, "c": 6.517, "beta": 106.79}, "sites": [["Ag", "4i", 0.2749, 0, 0.3693], ["Au", "4i", 0.0895, 0, 0.4348], ["Au", "4i", 0.1817, 0, 0.9075], ["Au", "4i", 0.3666, 0, 0.8281], ["Au", "4i", 0.4521, 0, 0.2769], ["Ga", "2a", 0, 0, 0]], "relaxed_in": "r²SCAN", "starting_structure": "a calculated one from the Alexandria database"}, "ground_state": {"method": "r²SCAN", "program": "our DFT code", "energy_above_hull_meV_per_atom": 32, "magnetic_order": "none"}, "run_times": {"this_property": ["Our DFT code, r²SCAN single point with Bader charges (11 atoms, 450 k-points): 20 s on 16 vCPUs (AMD EPYC)."]}}